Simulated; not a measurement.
{"formula": "CoNi2Ga4", "space_group": "I4/mmm", "property": "optical response and colour of a metal", "method": {"name": "r²SCAN", "program": "dft", "known_error": "In our tests on 21 metals, its reflectance near 633 nm missed the measured one by 4 percentage points in the median, but by 19 to 28 in copper, TiN and AuAl₂, and in an earlier test by 38 in VN."}, "notes": ["The spectrum is that of independent particles, without local fields or spin–orbit coupling. The free electrons' damping isn't calculated, but taken as 0.1 eV. The transitions between bands are smeared by 0.1 eV, and their lifetimes, which would smooth peaks and dips, are left out.", "A reflectance is a flat surface's at normal incidence, and the colour is that of its mirror reflection in daylight. They and ε are means over polarisations. The film is free-standing and has that mean ε, and the sunlight is AM1.5G. The sphere is far smaller than the wavelength, and a value for a range is a mean over photon energy.", "These are the figures of the magnetic order that is given, and can change much with that order. The plasma energy and colour can be far off if the moments are false.", "The lowest plasmon is taken as the first energy at which ε₁ rises through zero with an ε₂ under 2, or under 5 if that zero is sharp. The strongest peak of energy loss can lie far higher. Over 8 eV ε₁ often grazes zero, so the plasmon can be many eV wide, and another zero could have counted. Its energy hasn't been tested against measurement.", "The remaining notes are on the crystal's structure and ground state.", "r²SCAN puts the magnetic metals Cr, Fe and Co too low in energy beside many of their compounds, so one that has been made can seem unstable, most of all where that element is among its competing phases.", "r²SCAN can give a metal moments that are too large, or that the real one lacks, and can choose the wrong order."], "structure": {"cell": {"a": 5.611, "c": 5.864}, "sites": [["Co", "2a", 0, 0, 0], ["Ni", "4c", 0, 0.5, 0], ["Ga", "8f", 0.25, 0.25, 0.25]], "relaxed_in": "r²SCAN", "starting_structure": "a calculated one from the Alexandria database"}, "values": {"unscreened_plasma_energy_of_free_electrons_eV": 6.22, "least_unscreened_plasma_energy_over_polarisations_eV": 5.95, "polarisation_of_plasmon_and_onset": "along c", "lowest_plasmon_eV": 15.36, "interband_onset_eV": null, "reflectance_percent": {"450 nm": 45, "550 nm": 49, "633 nm": 47, "650 nm": 47}, "permittivity_at_633_nm": {"ε1": 0.69, "ε2": 14}, "interband_ε2": {"0.5 eV": 21, "0.75 eV": 17, "1 eV": 17, "1.25 eV": 11, "1.5 eV": 11, "2 eV": 13, "3 eV": 9.5, "5 eV": 12}, "colour_CIELAB": {"L*": 75, "a*": -2, "b*": 3, "C*": 4}, "sunlight_absorbed_by_an_opaque_piece_percent": 41, "daylight_through_a_10_nm_film_percent": 31, "width_of_hyperbolic_range_eV": 0.0, "absorption_of_a_small_sphere_in_water_um2_per_um3": {"400 to 700 nm": 20, "700 to 1350 nm": 8.2}, "mean_interband_ε2_from_800_to_2500_nm": 15}, "ground_state": {"method": "r²SCAN", "program": "dft", "energy_above_hull_meV_per_atom": 84, "magnetic_order": "ferromagnetic"}, "notes_on_the_results": {"notes": ["The free electrons' plasma energy is 6.22 eV (6.0 across c and 6.7 along c). The plasmon is given for light polarised along c, where the crystal conducts best. That polarisation's ε₁ first rises through zero at 3.14 eV, but with an ε₂ of 8.3 that is too damped to count as a plasmon. The lowest zero that is sharp, or has little loss, is the plasmon at 15.36 eV.", "Up to 8 eV, the mean ε₂ of the transitions between bands has local peaks of 14 at 2.2 eV and 14 at 4.3 eV. For light polarised along c, the ε₂ of the transitions between bands is already over 1 at 0.3 eV, the lowest energy that is looked at, so no onset is given. A clear window, in which it stays under 1 just above the plasmon, is looked for only where the plasmon lies under 5 eV.", "At 633 nm, by axis, ε is 1.8 + 14i across c and −1.6 + 13i along c. Depending on the polarisation, it reflects 45% across c and 49% along c, a contrast of 4 points.", "Between 0.5 and 5 eV, a small sphere of it in water absorbs with its most prominent peak at 3.19 eV, where its cross-section for each volume is 32 μm² per μm³ and ε is 0.41 + 8.0i for the polarisation that absorbs most. By 5 eV that cross-section has risen further, to 39. The sphere's plasmon needs ε₁ near −3.5 and a small ε₂.", "From 1.75 eV to 3.13 eV, ε₁ is negative for one polarisation and positive for another. But to count as hyperbolic it has to be larger in size than ε₂ in both, and no such range is 0.05 eV wide. Within that stretch it comes nearest at 1.95 eV, where ε is 1.8 + 14i across c and −1.7 + 13i along c."]}, "run_times": {"this_property": ["r²SCAN single point with independent-particle optics (7 atoms, 1,536 k-points, 384-point k-mesh for the optics, 99 bands, k·p interpolation between the k-points, spin-polarised): 1.7 min on 4 vCPUs (AMD EPYC)."]}}